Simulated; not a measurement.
{"material": "TiSi on H-terminated diamond(001)", "family": "contacts to diamond", "design": {"semiconductor": "diamond", "face": "(001)", "contact": "TiSi", "termination": "H"}, "name": "TiSi on H-terminated diamond(001)", "semiconductor": "diamond", "semiconductor_face": "(001)", "contact": "TiSi", "contact_structure": "FeB type", "contact_space_group": "Pnma", "spin": "none, so any magnetic order is left out", "terminating_element": "H", "segregated_element": null, "method": "Periodic cells of alternating semiconductor and contact, each with two interfaces and its own orientation of the contact, which takes the strain. The learned potential PET-MAD chose each cell's endings and arrangement. Our DFT code then relaxed all but the semiconductor's middle in r²SCAN (PAW, 480 eV). A barrier joins r²SCAN's Fermi level to the bulk's HSE06 band edges through the electrostatic potential in that middle, with spin–orbit coupling in the valence edge. It and the interface energy are means of the cell's two interfaces. The interface energy is against the bulk semiconductor and the strained contact, whose strain energy is the learned potential's, at the chemical potentials given, which are in the middle of any range that is left free, and against the pure element for any added atoms. That with no reservoir has each cell at the potentials that favour it least, of those that the two crystals allow. A relaxation has settled once its forces are under 0.12 eV/Å and the next step promises under 0.03 eV, or once they are under 0.35 eV/Å and two steps have gained under 0.03 eV.", "check_against_measurements": {"summary": "This method failed its comparison with measurements on such contacts. Against published hole barriers of 38 contacts on bare or terminated diamond, it was 0.62 eV off (root mean square), and 0.31 eV too high on average. The difference between two contacts or terminations was 0.66 eV off, which ties with the 0.67 eV of predicting none. Compounds and interface energies are unchecked. That comparison came before terminated faces were made to keep their order, and a rerun of most of those cases was no better. The calculated gap is 5.30 eV, against a measured 5.47 (as quoted by Baumann and Nemanich, Journal of Applied Physics 83, 2072, 1998). So these values are this method's, and aren't known to be a real contact's.", "properties": {}}, "notes": ["with one cell, the barrier is that of the arrangement found, and another search could give a different one", "every interface is clean and at 0 K; the search lets the outer 3 to 4 Å of each crystal mix, which for a reactive metal can take up most or all of the contact, as that may be only 11 Å thick", "the search is short and can miss the lowest arrangement, and the barriers have no image lowering or band bending", "the k-mesh is shifted to leave out the zone's centre, so states at a band's very edge aren't sampled; a negative barrier means that the Fermi level lies in the band, and its size is rough", "VASP supplied the band edges' small steps from the k-mesh to the true extrema, and the spin–orbit shift", "each face has one terminating atom for each of its outer atoms, and the search favoured arrangements that keep that layer on it under the contact"], "caution": "Some of these results are doubtful; see the notes after them.", "electron_barrier_eV": 4.84, "hole_barrier_eV": 0.45, "hse06_band_gap_eV": 5.3, "interface_energy_J_per_m2": 1.99, "interface_energy_with_no_reservoir_J_per_m2": 1.99, "values_are": "means over the cells", "cells_without_a_result": 0, "barrier_standard_error_eV": 0.14, "barrier_standard_error_is": "from the 0.14 eV by which such a contact's cells usually scatter", "chemical_potentials_against_the_elements_eV": {"C": 0.0, "Ti": -0.8, "Si": -0.8}, "cells": [{"contact_face": "(110)", "contact_strains_percent": [1.4, 0.9], "area_angstrom2": 38.0, "formula": "C132H12Si16Ti16", "electron_barrier_eV": 4.84, "hole_barrier_eV": 0.45, "interface_energy_J_per_m2": 1.99, "k_mesh": [6, 4, 1], "largest_force_eV_per_angstrom": 0.153, "relaxation_settled": true, "thickest_mixed_layer_angstrom": 0.0, "contact_atoms": 32, "contact_atoms_over_3.6_angstrom_from_the_semiconductors": 31, "structure_from_the_learned_potential": {"lattice_angstrom": [[5.035, 0.0, 0.0], [0.0, 7.553, 0.0], [-0.561, -1.729, 37.286]], "species": ["Ti", "Ti", "Si", "Si", "Ti", "Ti", "Si", "Si", "Ti", "H", "H", "H", "H", "H", "H", "C", "C", "C", "C", "C", "C", "C", "C", "C", "C", "C", "C", "C", "C", "C", "C", "C", "C", "C", "C", "C", "C", "C", "C", "C", "C", "C", "C", "C", "C", "C", "C", "C", "C", "C", "C", "C", "C", "C", "C", "C", "C", "C", "C", "C", "C", "C", "C", "C", "C", "C", "C", "C", "C", "C", "C", "C", "C", "C", "C", "C", "C", "C", "C", "C", "C", "C", "C", "C", "C", "C", "C", "C", "C", "C", "C", "C", "C", "C", "C", "C", "C", "C", "C", "C", "C", "C", "C", "C", "C", "C", "C", "C", "C", "C", "C", "C", "C", "C", "C", "C", "C", "C", "C", "C", "C", "C", "C", "C", "C", "C", "C", "C", "C", "C", "C", "C", "C", "C", "C", "C", "C", "C", "C", "C", "C", "C", "C", "C", "C", "C", "C", "H", "H", "H", "H", "H", "H", "Ti", "Si", "Si", "Ti", "Ti", "Si", "Si", "Ti", "Ti", "Si", "Si", "Ti", "Ti", "Si", "Si", "Ti", "Ti", "Si", "Si", "Ti", "Ti", "Si", "Si"], "cartesian_positions_angstrom": [[0.925, 5.02, -15.281], [4.691, 2.11, -14.797], [2.119, 2.859, -14.446], [4.635, 7.216, -13.933], [2.174, 0.386, -13.765], [3.451, 4.985, -13.366], [1.026, 5.789, -12.697], [3.339, 2.491, -12.442], [0.817, 3.318, -12.408], [1.24, 1.255, -9.834], [3.802, 6.291, -9.836], [1.239, 6.291, -9.833], [3.794, 1.261, -9.832], [1.246, 3.782, -9.834], [3.792, 3.776, -9.822], [0.804, 1.258, -8.829], [4.23, 6.293, -8.83], [4.223, 1.256, -8.827], [0.811, 6.296, -8.829], [4.222, 3.777, -8.82], [0.801, 3.776, -8.822], [1.168, 0.0, -8.021], [1.165, 2.516, -8.02], [3.87, -0.003, -8.018], [1.166, 5.036, -8.024], [3.87, 2.515, -8.015], [3.872, 5.039, -8.017], [2.516, 0.001, -7.208], [2.517, 2.518, -7.212], [2.517, 5.033, -7.216], [5.039, -0.004, -7.031], [5.037, 5.035, -7.033], [5.036, 2.517, -7.029], [2.517, 3.777, -6.288], [2.518, 6.291, -6.288], [2.516, 1.258, -6.286], [0.001, 3.779, -6.179], [5.039, 6.29, -6.179], [5.038, 1.257, -6.182], [3.759, 3.776, -5.344], [1.276, 3.78, -5.34], [3.762, 6.292, -5.344], [1.277, 6.292, -5.341], [1.275, 1.258, -5.339], [3.761, 1.262, -5.344], [3.764, 5.033, -4.45], [3.763, 0.001, -4.453], [1.274, 2.519, -4.451], [1.272, 5.037, -4.448], [3.762, 2.519, -4.451], [1.272, -0.002, -4.451], [2.518, 0.0, -3.561], [2.518, 2.518, -3.561], [2.518, 5.036, -3.561], [0.0, 0.0, -3.561], [0.0, 2.518, -3.561], [0.0, 5.036, -3.561], [2.518, 1.259, -2.67], [2.518, 3.777, -2.67], [2.518, 6.294, -2.67], [0.0, 1.259, -2.67], [0.0, 3.777, -2.67], [5.036, 6.294, -2.67], [3.777, 6.294, -1.78], [3.777, 1.259, -1.78], [3.777, 3.777, -1.78], [1.259, 6.294, -1.78], [1.259, 1.259, -1.78], [1.259, 3.777, -1.78], [3.777, 7.553, -0.89], [3.777, 2.518, -0.89], [3.777, 5.036, -0.89], [1.259, 7.553, -0.89], [1.259, 2.518, -0.89], [1.259, 5.036, -0.89], [0.0, 5.036, 0.0], [0.0, 0.0, 0.0], [0.0, 2.518, 0.0], [2.518, 5.036, 0.0], [2.518, 0.0, 0.0], [2.518, 2.518, 0.0], [0.0, 6.294, 0.89], [0.0, 1.259, 0.89], [0.0, 3.777, 0.89], [2.518, 6.294, 0.89], [2.518, 1.259, 0.89], [2.518, 3.777, 0.89], [1.259, 3.777, 1.78], [1.259, 6.294, 1.78], [1.259, 1.259, 1.78], [3.777, 3.777, 1.78], [3.777, 6.294, 1.78], [3.777, 1.259, 1.78], [1.259, 5.036, 2.67], [1.259, 7.553, 2.67], [1.259, 2.518, 2.67], [3.777, 5.036, 2.67], [3.777, 7.553, 2.67], [3.777, 2.518, 2.67], [2.518, 2.518, 3.561], [2.518, 5.036, 3.561], [2.518, 0.0, 3.561], [5.036, 2.518, 3.561], [5.036, 5.036, 3.561], [5.036, 0.0, 3.561], [2.519, 3.775, 4.438], [2.519, 6.294, 4.446], [2.522, 1.26, 4.446], [0.001, 6.294, 4.452], [5.036, 1.258, 4.451], [5.039, 3.778, 4.454], [3.767, 6.294, 5.338], [1.279, 3.774, 5.333], [1.271, 6.297, 5.34], [3.761, 3.775, 5.331], [1.274, 1.258, 5.338], [3.766, 1.256, 5.338], [1.274, 7.554, 6.23], [3.768, 7.553, 6.227], [3.767, 2.516, 6.221], [1.274, 5.033, 6.223], [1.274, 2.518, 6.223], [3.764, 5.032, 6.221], [0.001, 7.552, 7.068], [0.002, 2.521, 7.062], [5.036, 5.034, 7.062], [2.522, 7.554, 7.169], [2.521, 2.522, 7.16], [2.522, 5.026, 7.163], [5.038, 1.262, 7.912], [0.004, 6.292, 7.916], [5.039, 3.777, 7.92], [2.523, 1.264, 8.089], [2.517, 6.285, 8.089], [2.52, 3.775, 8.098], [1.166, 6.288, 8.903], [3.871, 3.773, 8.908], [3.875, 1.264, 8.905], [1.17, 1.262, 8.902], [3.87, 6.294, 8.903], [1.168, 3.773, 8.907], [4.238, 5.035, 9.706], [0.808, 0.002, 9.704], [0.82, 5.032, 9.718], [4.224, 2.517, 9.722], [0.808, 2.515, 9.719], [4.227, 0.0, 9.705], [1.242, 7.563, 10.706], [3.789, 5.025, 10.717], [1.245, 5.036, 10.723], [3.792, 2.519, 10.724], [1.237, 2.52, 10.724], [3.782, 0.005, 10.706], [4.23, 5.488, 13.292], [1.709, 6.315, 13.325], [4.023, 3.018, 13.579], [1.6, 3.82, 14.252], [2.874, 0.866, 14.646], [0.411, 1.593, 14.818], [2.928, 5.949, 15.332], [0.354, 6.699, 15.682], [4.119, 3.787, 16.168], [1.498, 4.565, 16.639], [4.06, 1.314, 16.836], [1.605, 2.069, 17.245], [2.885, 6.728, 17.766], [0.45, 7.476, 18.143], [2.983, 4.235, 18.458], [0.363, 5.006, 18.878], [4.12, 2.071, 19.292], [1.5, 2.845, 19.715], [4.036, 7.154, 20.026], [1.6, 0.348, 20.403], [2.879, 5.007, 20.925], [0.425, 5.764, 21.334], [2.986, 2.516, 21.533]]}, "structure_relaxed_in_r2scan": {"lattice_angstrom": [[5.035, 0.0, 0.0], [0.0, 7.553, 0.0], [-0.546, -1.79, 37.334]], "species": ["Ti", "Ti", "Si", "Si", "Ti", "Ti", "Si", "Si", "Ti", "H", "H", "H", "H", "H", "H", "C", "C", "C", "C", "C", "C", "C", "C", "C", "C", "C", "C", "C", "C", "C", "C", "C", "C", "C", "C", "C", "C", "C", "C", "C", "C", "C", "C", "C", "C", "C", "C", "C", "C", "C", "C", "C", "C", "C", "C", "C", "C", "C", "C", "C", "C", "C", "C", "C", "C", "C", "C", "C", "C", "C", "C", "C", "C", "C", "C", "C", "C", "C", "C", "C", "C", "C", "C", "C", "C", "C", "C", "C", "C", "C", "C", "C", "C", "C", "C", "C", "C", "C", "C", "C", "C", "C", "C", "C", "C", "C", "C", "C", "C", "C", "C", "C", "C", "C", "C", "C", "C", "C", "C", "C", "C", "C", "C", "C", "C", "C", "C", "C", "C", "C", "C", "C", "C", "C", "C", "C", "C", "C", "C", "C", "C", "C", "C", "C", "C", "C", "C", "H", "H", "H", "H", "H", "H", "Ti", "Si", "Si", "Ti", "Ti", "Si", "Si", "Ti", "Ti", "Si", "Si", "Ti", "Ti", "Si", "Si", "Ti", "Ti", "Si", "Si", "Ti", "Ti", "Si", "Si"], "cartesian_positions_angstrom": [[0.922, 5.026, -15.324], [4.685, 2.11, -14.817], [2.103, 2.864, -14.49], [4.627, 7.208, -13.969], [2.175, 0.398, -13.791], [3.425, 4.972, -13.382], [1.029, 5.778, -12.76], [3.336, 2.497, -12.504], [0.832, 3.324, -12.416], [1.238, 1.259, -9.839], [3.802, 6.294, -9.84], [1.235, 6.3, -9.834], [3.791, 1.256, -9.833], [1.255, 3.791, -9.836], [3.791, 3.787, -9.834], [0.807, 1.261, -8.831], [4.225, 6.297, -8.831], [4.222, 1.261, -8.828], [0.81, 6.297, -8.828], [4.219, 3.78, -8.829], [0.806, 3.777, -8.826], [1.168, 0.002, -8.02], [1.171, 2.518, -8.024], [3.866, 0.002, -8.021], [1.171, 5.038, -8.021], [3.864, 2.52, -8.022], [3.866, 5.039, -8.021], [2.517, 0.0, -7.216], [2.518, 2.521, -7.215], [2.519, 5.036, -7.213], [5.034, 0.001, -7.029], [5.034, 5.033, -7.029], [5.034, 2.518, -7.031], [2.517, 3.778, -6.286], [2.516, 6.296, -6.288], [2.517, 1.26, -6.29], [-0.0, 3.775, -6.177], [5.036, 6.295, -6.178], [5.035, 1.258, -6.177], [3.764, 3.778, -5.337], [1.272, 3.778, -5.338], [3.762, 6.295, -5.341], [1.272, 6.296, -5.339], [1.272, 1.26, -5.341], [3.762, 1.26, -5.341], [3.762, 5.038, -4.45], [3.763, 0.001, -4.452], [1.272, 2.518, -4.451], [1.273, 5.037, -4.45], [3.763, 2.518, -4.451], [1.273, 0.002, -4.45], [2.518, 0.0, -3.561], [2.518, 2.518, -3.561], [2.518, 5.036, -3.561], [0.0, 0.0, -3.561], [0.0, 2.518, -3.561], [0.0, 5.036, -3.561], [2.518, 1.259, -2.67], [2.518, 3.777, -2.67], [2.518, 6.294, -2.67], [0.0, 1.259, -2.67], [0.0, 3.777, -2.67], [5.036, 6.294, -2.67], [3.777, 6.294, -1.78], [3.777, 1.259, -1.78], [3.777, 3.777, -1.78], [1.259, 6.294, -1.78], [1.259, 1.259, -1.78], [1.259, 3.777, -1.78], [3.777, 7.553, -0.89], [3.777, 2.518, -0.89], [3.777, 5.036, -0.89], [1.259, 7.553, -0.89], [1.259, 2.518, -0.89], [1.259, 5.036, -0.89], [0.0, 5.036, 0.0], [0.0, 0.0, 0.0], [0.0, 2.518, 0.0], [2.518, 5.036, 0.0], [2.518, 0.0, 0.0], [2.518, 2.518, 0.0], [0.0, 6.294, 0.89], [0.0, 1.259, 0.89], [0.0, 3.777, 0.89], [2.518, 6.294, 0.89], [2.518, 1.259, 0.89], [2.518, 3.777, 0.89], [1.259, 3.777, 1.78], [1.259, 6.294, 1.78], [1.259, 1.259, 1.78], [3.777, 3.777, 1.78], [3.777, 6.294, 1.78], [3.777, 1.259, 1.78], [1.259, 5.036, 2.67], [1.259, 7.553, 2.67], [1.259, 2.518, 2.67], [3.777, 5.036, 2.67], [3.777, 7.553, 2.67], [3.777, 2.518, 2.67], [2.518, 2.518, 3.561], [2.518, 5.036, 3.561], [2.518, 0.0, 3.561], [5.036, 2.518, 3.561], [5.036, 5.036, 3.561], [5.036, 0.0, 3.561], [2.519, 3.777, 4.445], [2.518, 6.295, 4.446], [2.518, 1.258, 4.445], [-0.0, 6.294, 4.455], [5.037, 1.26, 4.456], [5.035, 3.777, 4.455], [3.762, 6.293, 5.342], [1.274, 3.778, 5.34], [1.273, 6.294, 5.34], [3.762, 3.775, 5.341], [1.275, 1.259, 5.342], [3.763, 1.259, 5.342], [1.274, 7.552, 6.232], [3.762, 7.552, 6.232], [3.764, 2.518, 6.232], [1.274, 5.036, 6.231], [1.273, 2.52, 6.232], [3.764, 5.033, 6.232], [0.0, 7.555, 7.07], [0.0, 2.519, 7.069], [5.036, 5.036, 7.069], [2.518, 7.553, 7.18], [2.519, 2.52, 7.178], [2.519, 5.034, 7.178], [5.036, 1.261, 7.919], [0.003, 6.294, 7.919], [5.036, 3.779, 7.92], [2.518, 1.26, 8.105], [2.517, 6.294, 8.104], [2.518, 3.777, 8.106], [1.171, 6.294, 8.913], [3.864, 3.774, 8.914], [3.867, 1.258, 8.911], [1.17, 1.262, 8.912], [3.865, 6.292, 8.912], [1.171, 3.777, 8.913], [4.229, 5.035, 9.717], [0.816, 0.002, 9.721], [0.814, 5.034, 9.72], [4.224, 2.516, 9.723], [0.81, 2.52, 9.724], [4.228, -0.002, 9.72], [1.243, 7.552, 10.726], [3.776, 5.026, 10.726], [1.243, 5.022, 10.724], [3.8, 2.516, 10.73], [1.231, 2.517, 10.734], [3.799, 0.0, 10.73], [4.209, 5.503, 13.273], [1.705, 6.333, 13.36], [4.011, 3.051, 13.616], [1.615, 3.857, 14.238], [2.865, 0.878, 14.646], [0.413, 1.621, 14.824], [2.937, 5.967, 15.346], [0.354, 6.722, 15.672], [4.118, 3.805, 16.179], [1.512, 4.577, 16.636], [4.073, 1.319, 16.841], [1.622, 2.074, 17.256], [2.89, 6.725, 17.766], [0.454, 7.479, 18.152], [2.981, 4.222, 18.466], [0.38, 4.996, 18.877], [4.113, 2.048, 19.311], [1.513, 2.821, 19.722], [4.04, 7.118, 20.036], [1.603, 0.319, 20.422], [2.872, 4.969, 20.932], [0.42, 5.724, 21.346], [2.981, 2.466, 21.552]]}}], "notes_on_the_results": {"notes": ["at hole barriers under 0.59 eV the Fermi level is inside r²SCAN's own valence band, whose holes may hold the barrier up"]}, "run_times": ["structure search with the learned potential PET-MAD, 2 runs (176 to 186 atoms): 1,298 to 1,326 s each on 16 vCPUs (AMD EPYC).", "r²SCAN relaxation in our DFT code (176 atoms): 161 s on 16 vCPUs (AMD EPYC).", "r²SCAN single point in our DFT code (176 atoms): 320 s on 16 vCPUs (AMD EPYC)."]}